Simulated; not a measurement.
{"formula": "GeCl2", "space_group": "C2/c", "property": "band gap", "method": {"name": "HSE06, without phonons or spin–orbit coupling, but for the values that name the coupling", "program": "dft", "known_error": "In our tests on 31 oxides and halides of Zn, Cd, Ga, In, Ge, Sn or Sb, HSE06's gap was nearly always narrower than the measured one, by 0.55 eV on average."}, "notes": ["Coordinates of k are in the reciprocal axes of the conventional cell."], "caution": "The crystal's structure or ground state is in some doubt; see the notes after the results.", "structure": {"cell": {"a": 8.609, "b": 7.714, "c": 6.506, "beta": 133.04}, "sites": [["Ge", "4e", 0, 0.1182, 0.25], ["Cl", "8f", 0.2294, 0.0793, 0.8029]], "relaxed_in": "r²SCAN+rVV10", "starting_structure": "a calculated one from the Open Quantum Materials Database"}, "values": {"band_gap_eV": 2.96, "gap_type": "direct", "valence_top_at": "zone-boundary point k = (0, 1, 0)", "conduction_bottom_at": "zone-boundary point k = (0, 1, 0)", "least_direct_gap_eV": 2.96, "band_gap_with_spin_orbit_eV": 2.95}, "ground_state": {"method": "r²SCAN+rVV10", "program": "dft", "energy_above_hull_meV_per_atom": 46, "band_gap_eV": 2.42, "magnetic_order": "none"}, "notes_on_the_results": {"notes": ["The gap with spin–orbit coupling is HSE06's, less the 0.01 eV that the coupling takes from the gap in r²SCAN on this structure.", "The remaining notes are on the crystal's structure and ground state.", "The crystal's relaxation moved far from the starting structure.", "Another structure of this formula, one from our own calculations in space group Pnma, lies 18 meV per atom below the crystal."]}, "run_times": {"this_property": ["HSE06 single point with band energies (6 atoms, 60 k-points, bands at 2 k-points): 6 s on 16 vCPUs (AMD EPYC).", "r²SCAN single point, 2 runs (6 atoms): 4 s (60 k-points) and 7 s (252 k-points) on 4 vCPUs (Intel Xeon).", "r²SCAN single point with band energies, 2 runs (6 atoms, 60 k-points): 5 s (bands at 25 k-points) and 11 s (bands at 134 k-points) on 4 vCPUs (Intel Xeon).", "r²SCAN+SOC single point with band energies (6 atoms, 60 k-points, with a search for the band edges over many further k-points): 10 s on 16 vCPUs (Intel Xeon).", "Together these used 6.1 vCPU-minutes.", "Of these, the runs added for a study of the band edges with spin–orbit coupling (methods run: r²SCAN, r²SCAN+SOC) used 4.5 vCPU-minutes.", "A calculation may also rest on runs that weren't added for it."]}}